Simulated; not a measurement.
{"formula": "LaAs2P3", "space_group": "P2_1/m", "property": "point defect", "of": {"defect": "N on P's site", "site": ["P", "2e", 0.2837, 0.25, 0.9325]}, "method": {"name": "HSE06 supercell at one k-point, with the atoms held where r²SCAN left them after a search in PBEsol, and corrected for its size", "program": "VASP 6.6.1, with our DFT code for the band gap and the permittivities, and pydefect 0.10.1 for the correction", "known_error": "This sort of defect wasn't checked systematically, but donors' levels deeper than 0.1 eV were 0.3 eV from measured ones on average, and anion vacancies' 0.5 eV; those tests had no host whose gap r²SCAN closes."}, "notes": ["Charges from +2 to −2 were calculated, in a supercell of 48 atoms whose images lie 9.9 Å apart. There, at one mean-value k-point, away from Γ, VASP relaxed 16 defect structures with PBEsol, and then, with r²SCAN, the best at each charge that the defect held. A relaxation stops, often at its first step in the second functional, once it is predicted to gain under 4 meV more in the first or 8 meV in the second, and that gain is counted. One that runs out of steps may have up to 50 meV left. The size correction (after Kumagai and Oba) uses a static permittivity of 15 to 20 by axis, from our DFT code's perturbation theory with r²SCAN. That functional gives this crystal next to no gap, so the permittivity is a rough one, from a coarse k-mesh that avoids the points of high symmetry, and with the response to a field in HSE06. Of two sites it is on the one that is lowest at a charge of 0, by 0.88 eV in PBEsol. Its other charges were started only there, and on another site its levels may differ.", "An electron that might trap itself beside it wasn't sought. Only the nearest neighbours are listed, so longer bonds may be left out."], "caution": "Some of these results are doubtful; see the notes after them.", "structure": {"cell": {"a": 4.967, "b": 9.854, "c": 5.771, "beta": 107.26}, "sites": [["La", "2e", 0.0807, 0.25, 0.3861], ["As", "4f", 0.2785, 0.5517, 0.3778], ["P", "2e", 0.2837, 0.25, 0.9325], ["P", "4f", 0.3841, 0.593, 0.0219]], "relaxed_in": "r²SCAN", "starting_structure": "a calculated one, made by putting other elements into a structure from the Materials Project or the Crystallography Open Database and relaxing it with the learned potential PET-OMat"}, "values": {"host_band_gap_eV": 0.09, "stable_charges": [0], "transition_levels": []}, "ground_state": {"method": "r²SCAN", "program": "our DFT code", "energy_above_hull_meV_per_atom": 11, "magnetic_order": "none"}, "notes_on_the_results": {"notes": ["VASP then ran HSE06 on two of the defect's structures and on the perfect cell, with the atoms held. Those are the states that were stable in r²SCAN or might become so, and the hybrid hasn't tested any other charge. The valence-band top is the perfect cell's highest level, moved by r²SCAN's step from its k-point to the true top, and the gap of 0.1 eV is HSE06's by our DFT code.", "The defect is neutral at every Fermi level, with no level found in the gap. No positive state was found to be stable in the gap. No negative state was found to be stable in the gap (though the crossing (0/−1) lies only 0.46 eV inside the conduction band).", "Counting from the valence-band top, the study from r²SCAN's energies, in the same gap, has no level in the gap.", "At a charge of 0, it has 2 P at 1.74 Å, where P had 2 P at 2.22 Å, and lies 0.4 Å off the site.", "Much of the conduction-band bottom lies on La, whose 4f levels r²SCAN misplaces, so the defect's levels are less sure than usual.", "In r²SCAN the crystal's bands meet or nearly do, so its step to the valence-band top is rough.", "The remaining notes are on the crystal's structure and ground state.", "The ground state's bands, in r²SCAN, touch or overlap only slightly, and that functional can close a real gap."]}, "run_times": {"this_property": ["Our DFT code, r²SCAN single point (12 atoms, 40 k-points): 13 s on 4 vCPUs (Intel Xeon Platinum 8259CL).", "Our DFT code, HSE06 single point with band energies, 2 runs (12 atoms, 72 k-points): 3.0 min (bands at 5 k-points) and 4.8 min (bands at 4 k-points) on 16 vCPUs (AMD EPYC).", "Our DFT code, r²SCAN single point with band energies (12 atoms, 90 k-points, bands at 4 k-points): 10 s on 4 vCPUs (AMD EPYC 9R45).", "Our DFT code, r²SCAN DFPT permittivity and Born charges with their ground state (12 atoms, 40 k-points): 28 min on 4 vCPUs (Intel Xeon Platinum 8259CL).", "Our DFT code, HSE06 DFPT permittivity and Born charges with their ground state (12 atoms, 40 k-points): 54 min on 32 vCPUs (Intel Xeon).", "Our DFT code, r²SCAN DFPT Γ-point phonons with their ground state (12 atoms, 40 k-points): 45 min on 4 vCPUs (Intel Xeon 6975P-C).", "pydefect, finite-size charge corrections, 15 runs: 2 to 3 s each on 4 vCPUs (AMD EPYC), summing to 34 s.", "Its runs, timed or not, include those on the perfect crystal, and the semilocal search for the defect's structures."]}}